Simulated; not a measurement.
{"formula": "CsYTe3O8", "space_group": "R-3", "property": "the band gap as a Kohn–Sham gap plus an explicit derivative discontinuity", "method": {"name": "the GLLB-SC potential, starting from the crystal as relaxed in r²SCAN", "program": "GPAW 26.7.0", "run_in": "GLLB-SC", "in_general": "Kuisma and colleagues' potential (2010) models exact exchange, and jumps when an electron is added. It runs self-consistently on the ground state's structure, in any antiferromagnetic order, without spin–orbit coupling. Against measured gaps (Tran and Blaha's list, 2017), at measured cells, ours err by 0.35 eV without bias for 29 common s–p semiconductors. They average 0.8 eV too high for 19 wide-gap insulators, and 0.9 too low for four copper(I) compounds. GPAW gives the levels and the discontinuity, and our own scripts find the band edges. Any check in JDFTx uses pseudopotentials from an atomic solver of our own, since it can't read GPAW's files."}, "structure": {"cell": {"a": 7.341, "c": 29.149}, "sites": [["Cs", "6c", 0, 0, 0.1422], ["Y", "3a", 0, 0, 0], ["Y", "3b", 0, 0, 0.5], ["Te", "18f", 0.0011, 0.4972, 0.9402], ["O", "6c", 0, 0, 0.261], ["O", "6c", 0, 0, 0.383], ["O", "18f", 0.0062, 0.2486, 0.9515], ["O", "18f", 0.0413, 0.5244, 0.1227]], "relaxed_in": "r²SCAN", "starting_structure": "a measured one from the Crystallography Open Database"}, "values": {"band_gap_in_GLLB-SC_in_eV": 5.58, "excess_of_the_least_direct_gap_over_the_band_gap_in_GLLB-SC_in_eV": 0.05}, "notes_on_the_results": {"notes": ["Band gap in GLLB-SC, by GPAW, on the structure that r²SCAN gave: 5.58 eV, indirect, from a point near k = (0, 0.33, 0.42) to a point near k = (0.34, 0.29, 0.14). The least direct gap is 5.64 eV, at a point near k = (0.43, −0.14, 0.25). Here k is in the reciprocal axes of the conventional cell.", "The Kohn–Sham levels lie 4.05 eV apart, and the derivative discontinuity raises the empty ones by 1.53 eV.", "Band gap in r²SCAN itself, by our DFT code in the ground state: 3.85 eV, indirect, from a point near k = (0, 0.39, 0.55) to a point near k = (0.65, −0.29, 0.49)."]}, "run_times": {"this_calculation": ["GPAW, GLLB-SC ground state and band-edge search (26 atoms, 25 k-points): 48 min on 16 vCPUs (Intel Xeon)."]}}